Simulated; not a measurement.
{"formula": "NaCd4P3", "space_group": "R-3m", "property": "dielectric response", "method": {"name": "r²SCAN perturbation theory, at 0 K", "program": "dft", "known_error": "In our tests against measurements, in r²SCAN, electronic permittivities of main-group and closed-shell compounds were typically 4% too high (65 crystals), and static ones from 20 to 40 were 16% off (20, mostly measured at room temperature)."}, "notes": ["In our tests on crystals that have gaps under 1.5 eV and no Pb or Bi, the electronic permittivity was up to 40% off.", "The indices and the reflectance, at normal incidence, hold well below the gap and above the vibrations, and the polarisability is by Clausius and Mossotti's relation. A single permittivity is a mean over directions, and the single index and the reflectance follow from the mean electronic permittivity. The principal indices are listed lowest first, and the birefringence is their spread.", "Tensors have x along a and y in the plane of a and b, and a Born tensor is that of the atom at its site's listed position, with a row for each direction of the field. An element's sites are numbered in the structure's order.", "The listed frequencies are harmonic, at Γ and transverse, with each degenerate set given once. Stability away from Γ wasn't calculated."], "caution": "Some of these results are doubtful; see the notes after them.", "structure": {"cell": {"a": 4.346, "c": 33.447}, "sites": [["Na", "3a", 0, 0, 0], ["Cd", "6c", 0, 0, 0.2005], ["Cd", "6c", 0, 0, 0.4018], ["P", "3b", 0, 0, 0.5], ["P", "6c", 0, 0, 0.278]], "relaxed_in": "r²SCAN", "starting_structure": "a calculated one from the Open Quantum Materials Database"}, "values": {"static_permittivity": 37.7, "electronic_permittivity": 11.5, "ionic_permittivity": 26.1, "refractive_index": 3.4, "principal_refractive_indices": [3.006, 3.574, 3.574], "birefringence": 0.568, "reflectance_below_the_gap": 0.297, "electronic_polarisability_Å3_per_formula_unit": 33.9, "static_permittivity_tensor": [[31.9, 0, 0], [0, 31.9, 0], [0, 0, 49.2]], "electronic_permittivity_tensor": [[12.8, 0, 0], [0, 12.8, 0], [0, 0, 9.04]], "born_charges_e": [{"site": "Na", "mean": 1.55, "tensor": [[1.22, 0, 0], [0, 1.22, 0], [0, 0, 2.21]]}, {"site": "Cd1", "mean": 2.36, "tensor": [[2.73, 0, 0], [0, 2.73, 0], [0, 0, 1.62]]}, {"site": "Cd2", "mean": 1.93, "tensor": [[2.25, 0, 0], [0, 2.25, 0], [0, 0, 1.3]]}, {"site": "P1", "mean": -4.18, "tensor": [[-5.02, 0, 0], [0, -5.02, 0], [0, 0, -2.49]]}, {"site": "P2", "mean": -2.98, "tensor": [[-3.08, 0, 0], [0, -3.08, 0], [0, 0, -2.78]]}], "infrared_active_frequencies_cm-1": [37, 42, 122, 151, 154, 195, 235, 271], "permittivity_that_each_adds": [11.0, 2.35, 1.35, 1.57, 7.63, 0.42, 0.39, 1.41], "other_optical_frequencies_cm-1": [50, 55, 86, 107, 262, 271], "highest_polar_longitudinal_frequency_cm-1": 303}, "ground_state": {"method": "r²SCAN", "program": "dft", "energy_above_hull_meV_per_atom": 0, "magnetic_order": "none"}, "notes_on_the_results": {"notes": ["The least direct gap is only 0.39 eV in r²SCAN, whose gaps are usually too narrow, so the electronic permittivity and the figures that grow with it may be too large. In our tests r²SCAN's ε∞ was 7% above measurement in GaAs, but 29% in Cu₂O, whose band edge has d states.", "Of the 26.1 that the ions add to the mean permittivity, 11.0 comes from the vibration at 37 cm⁻¹ (kinetic energy 82% Cd and 16% P), 7.63 from that at 154 cm⁻¹ (91% P) and 2.35 from that at 42 cm⁻¹ (84% Cd and 11% P). The polar vibrations' mean frequency, weighted by what each adds and taken over inverse squares, is 52 cm⁻¹.", "The lowest optical vibration's kinetic energy is 82% Cd and 16% P, and the highest one's 80% P and 20% Cd.", "The structure's symmetry forbids piezoelectricity.", "The remaining notes are on the crystal's structure and ground state.", "In r²SCAN, a gap as narrow as this crystal's is often half the real one, or less."]}, "run_times": {"this_property": ["r²SCAN DFPT Γ-point phonons, permittivity and Born charges with their ground state (8 atoms, 338 k-points, further k-points of its own for the field's response): 1.9 min on 16 vCPUs (AMD EPYC).", "r²SCAN DFPT Γ-point phonons with their ground state (8 atoms, 968 k-points): 79 s on 16 vCPUs (AMD EPYC).", "Together these used 52 vCPU-minutes."]}}